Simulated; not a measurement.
{"formula": "Y2PtSi3", "space_group": "P6/mmm", "property": "surface energy and work function", "of": {"face": "(2 0 -2 1)", "termination": "PtSi3, with 4 Y at 0.45 Å beneath it as cut"}, "method": {"name": "r²SCAN on a slab", "program": "dft", "known_error": "In our r²SCAN tests, work functions were 0.2 eV too low on average and up to 0.7 (37 faces of 16 crystals), and five elements' mean surface energies within 21% of measurement; compounds' are untested."}, "notes": ["The surface stress is rough: in our test on one face of a metal, it went from 0.8 to 1.9 N/m with the mesh and the thickness.", "The cut breaks 20.5 Y–Si (3.11 to 3.12 Å), 6.8 Y–Pt (3.12 Å), 2.3 Pt–Si (2.35 Å) and 2.3 Si–Si (2.33 Å) bonds per nm², for the two new faces together.", "The slab is bare and stoichiometric. A learned potential (PET-OMat) chose its cut and starting positions, from which r²SCAN relaxed it. A reconstruction may have been missed, and no other thickness was tried.", "The values leave out spin–orbit coupling."], "caution": "The crystal's structure or ground state is in some doubt; see the notes after the results.", "values": {"surface_energy_J_per_m2": 1.3, "work_function_eV": 3.88, "tensile_surface_stress_averaged_over_directions_N_per_m": 1.1, "outer_atoms_move_out_from_slab_middle_A": {"Si": -0.05, "Pt": -0.39}}, "structure": {"cell": {"a": 8.099, "c": 4.12}, "sites": [["Y", "1a", 0, 0, 0], ["Y", "3f", 0.5, 0, 0], ["Pt", "2d", "1/3", "2/3", 0.5], ["Si", "6m", 0.166, 0.332, 0.5]], "relaxed_in": "r²SCAN", "starting_structure": "a calculated one from the Materials Cloud three-dimensional crystals database, as copied in the data set Massive Atomic Diversity", "slab": {"atoms": 48, "thickness_A": 10.7, "surface_cell": {"a": 8.1, "b": 11.55, "gamma": 69.5}}}, "ground_state": {"method": "r²SCAN", "program": "dft", "energy_above_hull_meV_per_atom": 0, "magnetic_order": "none"}, "notes_on_the_results": {"notes": ["The remaining notes are on the crystal's structure and ground state.", "The crystal's relaxation began in space group P6_3/mmc with 24 atoms in the primitive cell, and ended within 0.03 Å of the higher symmetry of space group P6/mmm.", "Learned potentials relaxed some other structures of this formula and put them higher, and DFT didn't calculate them, so one may still be lower."]}, "run_times": {"this_property": ["The learned potential PET-OMat, first guess at the structure, which DFT may not use (12 atoms): 8 s on 4 vCPUs (Intel Xeon).", "The learned potential PET-OMat, screening and relaxations of candidate slabs, 3 runs (at most 112 atoms): from 34 s (1 face) to 2.6 min (11 faces) on 16 vCPUs (AMD EPYC), summing to 4.1 min.", "r²SCAN relaxation in a fixed cell, 5 runs (cell with vacuum): from 30 s (24 atoms, 45 k-points, 5 steps) to 62 s (48 atoms, 25 k-points, 6 steps) on 16 vCPUs (AMD EPYC), summing to 3.5 min.", "r²SCAN single point, 8 runs: from 24 s (36 atoms, 49 k-points, cell with vacuum) to 60 s (48 atoms, 49 k-points, cell with vacuum) on 16 vCPUs (AMD EPYC), summing to 5.1 min.", "r²SCAN single point (12 atoms, 784 k-points): 18 s on 4 vCPUs (AMD EPYC).", "Together these used 3.4 vCPU-hours.", "These runs were for 5 cuts of its faces together."]}}